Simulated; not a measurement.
{"formula": "Cs3Sn2Br3Cl4", "space_group": "Immm", "property": "effective masses", "method": {"name": "r²SCAN+rVV10 without spin–orbit coupling or phonons, as the bare bands' conductivity masses, averaged over each edge's carriers at 300 K", "program": "The DFT code and BoltzTraP2 26.3.1", "known_error": "In our tests against HSE06 with spin–orbit coupling, r²SCAN's mean masses were 8% off for the electrons of 12 semiconductors and 13% off for the holes of nine, which were mostly too light."}, "notes": ["A carrier's mass is the harmonic mean over directions.", "The distance to the next band is the least at one k-point, among the states within 0.1 eV of the edge.", "Spin–orbit coupling on its heavy atoms can change the masses markedly.", "Values are capped at 50 mₑ. A heavier mass is only rough, and the interpolation's noise can make it far too light.", "Coordinates of k are in the reciprocal axes of the conventional cell.", "The remaining notes are on the crystal's structure and ground state.", "With spin–orbit coupling a gap in r²SCAN+rVV10 is usually too narrow, so it needn't be nearer the real one than the gap without."], "caution": "The crystal's structure or ground state is in some doubt; see the notes after the results.", "values": {"electron_mass_mₑ": 0.2, "electron_masses_by_direction_mₑ": {"along b": 0.071, "along a": 0.98, "along c": "over 50"}, "electron_density_of_states_mass_mₑ": 0.82, "effective_density_of_conduction_states_at_300_K_per_cm3": 1.9e+19, "conduction_bottom_at": "zone-boundary point k = (0.5, 0.5, 0)", "distance_to_the_next_conduction_band_eV": 0.19, "hole_mass_mₑ": 0.17, "hole_masses_by_direction_mₑ": {"along b": 0.096, "along a": 0.14, "along c": "over 50"}, "hole_density_of_states_mass_mₑ": 0.47, "effective_density_of_valence_states_at_300_K_per_cm3": 8.2e+18, "valence_top_at": "zone-boundary point k = (0.5, 0.5, 0)", "distance_to_the_next_valence_band_eV": 0.51}, "structure": {"cell": {"a": 5.518, "b": 5.768, "c": 28.648}, "sites": [["Cs", "2a", 0, 0, 0], ["Cs", "4i", 0, 0, 0.1828], ["Sn", "4i", 0, 0, 0.3961], ["Br", "2c", 0.5, 0.5, 0], ["Br", "4j", 0.5, 0, 0.0973], ["Cl", "4i", 0, 0, 0.3009], ["Cl", "4j", 0.5, 0, 0.3964]], "relaxed_in": "r²SCAN+rVV10", "starting_structure": "a calculated one from the Alexandria database"}, "ground_state": {"method": "r²SCAN+rVV10", "program": "dft", "energy_above_hull_meV_per_atom": 30, "magnetic_order": "none"}, "notes_on_the_results": {"notes": ["Electrons, whose edge lies at the zone-boundary point k = (0.5, 0.5, 0): 0.071 mₑ along b, 0.98 along a and 510 along c, with a harmonic mean of 0.20. Their density-of-states mass, with all bands and valleys, is 0.82 mₑ. At the edge's own wavevector, the next band lies 0.25 eV higher. Among the states within 0.1 eV of the edge, that vertical distance falls to about 0.19 eV.", "Holes, whose edge lies at the zone-boundary point k = (0.5, 0.5, 0): 0.096 mₑ along b, 0.14 along a and over 100000 along c, with a harmonic mean of 0.17. Their density-of-states mass, with all bands and valleys, is 0.47 mₑ. At the edge's own wavevector, the next band lies 0.52 eV lower. Among the states within 0.1 eV of the edge, that vertical distance falls to about 0.51 eV.", "The remaining notes are on the crystal's structure and ground state.", "At its size, the gap in r²SCAN+rVV10 is typically 20 to 40% too narrow, by our tests, and can be under half the real one."]}, "run_times": {"this_property": ["r²SCAN+rVV10 single point with band energies, 6 runs (12 atoms, 25 k-points): from 9 s (bands at 197 k-points) to 37 s (bands at 320 k-points) on 16 vCPUs, summing to 1.8 min.", "r²SCAN+rVV10 single point with band energies (12 atoms, 25 k-points, bands at 1 k-point): 9 s on 4 vCPUs (Intel Xeon).", "BoltzTraP2, band interpolation and Boltzmann transport (12 atoms, 4 bands, 539 irreducible k-points): 9 s on 4 vCPUs (AMD EPYC).", "Together these used 30 vCPU-minutes."]}}